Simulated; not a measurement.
{"formula": "ZrPt", "space_group": "Cmcm", "property": "optical response and colour of a metal", "method": {"name": "r²SCAN", "program": "dft", "known_error": "In our tests on 21 metals, its reflectance near 633 nm missed the measured one by 4 percentage points in the median, but by 19 to 28 in copper, TiN and AuAl₂, and in an earlier test by 38 in VN."}, "notes": ["The spectrum is that of independent particles, without local fields or spin–orbit coupling. The free electrons' damping isn't calculated, but taken as 0.1 eV. The transitions between bands are smeared by 0.1 eV, and their lifetimes, which would smooth peaks and dips, are left out.", "A reflectance is a flat surface's at normal incidence, and the colour is that of its mirror reflection in daylight. They and ε are means over polarisations. The film is free-standing and has that mean ε, and the sunlight is AM1.5G. The sphere is far smaller than the wavelength, and a value for a range is a mean over photon energy.", "The lowest plasmon is taken as the first energy at which ε₁ rises through zero with an ε₂ under 2, or under 5 if that zero is sharp. The strongest peak of energy loss can lie far higher. Over 8 eV ε₁ often grazes zero, so the plasmon can be many eV wide, and another zero could have counted. Its energy hasn't been tested against measurement."], "structure": {"cell": {"a": 3.441, "b": 10.397, "c": 4.28}, "sites": [["Zr", "4c", 0, 0.1411, 0.25], ["Pt", "4c", 0, 0.4077, 0.25]], "relaxed_in": "r²SCAN", "starting_structure": "a calculated one from the Materials Project"}, "values": {"unscreened_plasma_energy_of_free_electrons_eV": 3.98, "least_unscreened_plasma_energy_over_polarisations_eV": 3.37, "polarisation_of_plasmon_and_onset": "along a", "lowest_plasmon_eV": 13.78, "interband_onset_eV": null, "reflectance_percent": {"450 nm": 47, "550 nm": 49, "633 nm": 53, "650 nm": 54}, "permittivity_at_633_nm": {"ε1": -1.5, "ε2": 17}, "interband_ε2": {"0.5 eV": 55, "0.75 eV": 54, "1 eV": 43, "1.25 eV": 30, "1.5 eV": 23, "2 eV": 16, "3 eV": 12, "5 eV": 11}, "plasmonic_quality_−ε1/ε2_at_633_nm": 0.09, "colour_CIELAB": {"L*": 75, "a*": 2, "b*": 2, "C*": 3}, "sunlight_absorbed_by_an_opaque_piece_percent": 43, "daylight_through_a_10_nm_film_percent": 28, "width_of_hyperbolic_range_eV": 0.0, "absorption_of_a_small_sphere_in_water_um2_per_um3": {"400 to 700 nm": 15, "700 to 1350 nm": 5.3}, "mean_interband_ε2_from_800_to_2500_nm": 41}, "ground_state": {"method": "r²SCAN", "program": "dft", "energy_above_hull_meV_per_atom": 0, "magnetic_order": "none"}, "notes_on_the_results": {"notes": ["The free electrons' plasma energy is 3.98 eV (4.8 along a, 3.4 along b and 3.6 along c). The plasmon is given for light polarised along a, where the crystal conducts best. That polarisation's ε₁ first rises through zero at 3.20 eV, but with an ε₂ of 9.9 that is too damped to count as a plasmon. The lowest zero that is sharp, or has little loss, is the plasmon at 13.78 eV.", "Up to 8 eV, the mean ε₂ of the transitions between bands has a local peak of 15 at 4.2 eV. For light polarised along a, the ε₂ of the transitions between bands is already over 1 at 0.3 eV, the lowest energy that is looked at, so no onset is given. A clear window, in which it stays under 1 just above the plasmon, is looked for only where the plasmon lies under 5 eV.", "At 633 nm, by axis, ε is −7.5 + 20i along a, 1.2 + 16i along b and 1.7 + 16i along c. Depending on the polarisation, it reflects 62% along a, 49% along b and 48% along c, a contrast of 14 points.", "The absorption of a small sphere of it in water has no strong, clear peak between 0.5 and 5 eV, but rises to 47 μm² per μm³ by 5 eV. The sphere's plasmon needs ε₁ near −3.5 and a small ε₂.", "From 1.59 eV to 3.20 eV, ε₁ is negative for one polarisation and positive for another, and that is the widest of several such stretches. But to count as hyperbolic it has to be larger in size than ε₂ in both, and no such range is 0.05 eV wide. Within that stretch it comes nearest at 2.10 eV, where ε is −6.3 + 17i along a, 1.9 + 15i along b and 5.3 + 14i along c."]}, "run_times": {"this_property": ["r²SCAN single point with independent-particle optics (4 atoms, 756 k-points, 43 empty bands): 11 min on 4 vCPUs (AMD EPYC)."]}}